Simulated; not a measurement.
{"formula": "Sc2SeS2", "space_group": "Immm", "property": "point defect", "of": {"defect": "N on Se's site"}, "method": {"name": "HSE06 supercell at one k-point, with the atoms held where r²SCAN left them after a search in PBEsol, and corrected for its size", "program": "VASP 6.6.1, with our DFT code for the band gap and the permittivities, and pydefect 0.10.1 for the correction", "known_error": "Only two deep acceptors' levels were checked, which were 0.06 and 0.13 eV deeper than measured; it binds localised holes less deeply than our study in r²SCAN, by up to 2 eV in the widest gaps."}, "notes": ["Charges from +1 to −1 were calculated, in a supercell of 50 atoms whose images lie 10.9 Å apart. There, at one mean-value k-point, away from Γ, VASP relaxed ten defect structures with PBEsol, and then, with r²SCAN, the best at each charge that the defect held. A relaxation stops, often at its first step in the second functional, once it is predicted to gain under 4 meV more in the first or 8 meV in the second, and that gain is counted. One that runs out of steps may have up to 50 meV left. The size correction (after Kumagai and Oba) uses a static permittivity of 15 to 22 by axis.", "Only the nearest neighbours are listed, so longer bonds may be left out.", "The remaining notes are on the crystal's structure and ground state.", "The gap in r²SCAN is typically 20 to 30% too narrow, by our tests."], "structure": {"cell": {"a": 3.765, "b": 5.112, "c": 11.86}, "sites": [["Sc", "4i", 0, 0, 0.1631], ["Se", "2b", 0, 0.5, 0.5], ["S", "4j", 0.5, 0, 0.3098]], "relaxed_in": "r²SCAN", "starting_structure": "a calculated one, made by putting other elements into a structure from the Materials Project or the Crystallography Open Database and relaxing it with the learned potential PET-OMat"}, "values": {"host_band_gap_eV": 2.13, "stable_charges": [0, -1], "further_charges_may_be_stable": true, "transition_levels": [{"charges": "0/-1", "above_valence_band_eV": 0.35, "below_conduction_band_eV": 1.78}]}, "ground_state": {"method": "r²SCAN", "program": "our DFT code", "energy_above_hull_meV_per_atom": 13, "magnetic_order": "none"}, "notes_on_the_results": {"notes": ["VASP then ran HSE06 on three of the defect's structures and on the perfect cell, with the atoms held. Those are the states that were stable in r²SCAN or might become so, and the hybrid hasn't tested any other charge. The valence-band top is the perfect cell's highest level, moved by r²SCAN's step from its k-point to the true top, and the gap of 2.1 eV is HSE06's by our DFT code.", "As the Fermi level rises through the gap, the defect's charge goes from 0 to −1. (0/−1) lies 0.35 eV above the valence-band top and 1.78 eV below the conduction-band bottom. No positive state was found to be stable in the gap (but no starting structure put a second hole into the first one's distortion).", "Counting from the valence-band top, the study from r²SCAN's energies, in the same gap, has (0/−1) at 0.14 eV. That study's energy at a charge of 0 isn't plain r²SCAN's, whose self-interaction tends to spread a carrier. The trapped hole's energy is taken from its orbital, as calculated in the same structure without that carrier.", "At a charge of −1, it has 3 Sc at 2.07 Å, where Se had 4 Sc at 2.70 Å (of which 1 Sc is now 3.33 Å away), and lies 0.4 Å off the site. At a charge of 0, with one unpaired electron and 89% of the atoms' spin on one N, it has 3 Sc at 2.26 Å, where Se had 4 Sc at 2.70 Å (of which 1 Sc is now 3.17 Å away), and lies 0.3 Å off the site."]}, "run_times": {"this_property": ["Our DFT code, r²SCAN single point (5 atoms, 72 k-points): 5 s on 4 vCPUs (AMD EPYC).", "Our DFT code, HSE06 single point with band energies (5 atoms, 72 k-points, bands at 3 k-points): 80 s on 16 vCPUs (AMD EPYC).", "Our DFT code, r²SCAN single point with band energies (5 atoms, 243 k-points, bands at 4 k-points): 9 s on 4 vCPUs (AMD EPYC).", "Our DFT code, r²SCAN DFPT Γ-point phonons, permittivity and Born charges with their ground state (5 atoms, 144 k-points, further k-points of its own for the field's response): 17 s on 16 vCPUs (AMD EPYC).", "pydefect, finite-size charge corrections, 19 runs: 1 to 3 s each on 4 vCPUs, summing to 44 s.", "Its runs, timed or not, include those on the perfect crystal, and the semilocal search for the defect's structures."]}}